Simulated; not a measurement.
{"formula": "TbCuB5O10", "space_group": "Ibam", "property": "relaxed structure and formation energy", "method": {"name": "r²SCAN", "program": "our DFT code", "known_error": "On compounds of trivalent lanthanides with 4f in the core in our tests, it missed measured volumes by 1.5% and five formation enthalpies by 0.1 eV per atom on average. Its competing phases and elements may have used any of our builds. Put on one zero, their energies agreed within 0.13 meV per atom in nine of ten, but about one magnetic run in fifty ended in another state."}, "notes": ["A learned potential took the relaxation's first steps, and DFT finished it. No distortion of lower symmetry was looked for, except any that an order of spins or orbitals brings, so the crystal may be unstable against one.", "The hull is built from a list of measured and predicted phases of these elements, in the same method. Most of those were relaxed by a learned potential and then loosely by DFT, which in a few left the potential's cell as it was.", "A label such as B1 counts that element's sites, in the structure's order.", "Our list of phases has no other structure of this formula, so none was compared.", "Tb is calculated as trivalent, with its 4f electrons held in the core, so their moment and levels are left out. Its PAW file is pslibrary's, regenerated with an added f projector that was set by agreement with VASP.", "Holding 4f in the core leaves false steps in formation energy from one lanthanide to the next. In our tests against measurement, and relative to La₂O₃, the sesquioxides in plain r²SCAN are bound too weakly by 0.4 eV for each Pr, 0.25 for Nd and 0.1 for Sm, and too strongly by up to 0.1 for Tb to Er and 0.2 for Tm. Gd's and Lu's, with 4f in the valence, are 0.15 and 0.2 too weak on that scale. The steps are smaller in alloys. The energy above the hull mostly cancels these steps. A frozen 4f shell overstates the lanthanides' contraction. In our r²SCAN tests against measured cells, insulators' volumes were typically 2% too large with Pr or Nd and 1 to 2% too small with Dy to Tm, against 0.5% too large with Y, La or Lu. Tb's filled 4f level can really lie above the anions' bands, and narrow the gap greatly. Tb₂O₃'s measured optical gap is 3.8 eV (quoted by Gillen et al., arXiv:1208.0503), while in our test HSE06 gave 5.1 with Tb's 4f shell frozen.", "r²SCAN can choose the wrong magnetic order, or give one to a crystal that really has none."], "caution": "Some of these results are doubtful; see the notes after them.", "structure": {"cell": {"a": 6.261, "b": 8.465, "c": 12.713}, "sites": [["Tb", "4a", 0, 0, 0.25], ["Cu", "4c", 0, 0, 0], ["B", "4b", 0.5, 0, 0.25], ["B", "16k", 0.1158, 0.3105, 0.0979], ["O", "8j", 0.1497, 0.3787, 0], ["O", "16k", 0.0606, 0.1582, 0.1093], ["O", "16k", 0.1483, 0.4057, 0.1856]], "relaxed_in": "r²SCAN", "before_relaxation": {"source": "a measured one from the Crystallography Open Database", "space_group": "Iba2", "cell": {"a": 6.294, "b": 8.406, "c": 12.733}, "sites": [["Tb", "4a", 0, 0, 0], ["Cu", "4a", 0, 0, 0.249], ["B", "4b", 0, 0.5, 0.498], ["B", "8c", 0.1076, 0.3072, 0.3447], ["B", "8c", 0.122, 0.3148, 0.1483], ["O", "8c", 0.0454, 0.16, 0.1402], ["O", "8c", 0.074, 0.1568, 0.3576], ["O", "8c", 0.1385, 0.397, 0.0595], ["O", "8c", 0.1519, 0.3796, 0.2492], ["O", "8c", 0.1534, 0.4119, 0.432]]}}, "values": {"formation_energy_eV_per_atom": -2.599, "energy_above_hull_meV_per_atom": 29, "band_gap_eV": 1.8, "gap_is_direct": false, "least_direct_gap_eV": 1.83, "density_g_per_cm3": 4.3, "volume_Å3_per_atom": 9.91, "magnetic_order_without_4f_moments": "ferromagnetic", "kind_of_order_is_decided_in_this_method": false, "net_moment_without_4f_moments_μB_per_formula_unit": 1.0, "dimensions_of_bonding": 3, "is_polar": false, "nearest_neighbours_Å": {"B–O": 1.34, "Cu–O": 1.97, "Tb–O": 2.27}, "neighbours": {"Tb": "8 O (4 at 2.27 and 4 at 2.48 Å)", "Cu": "6 O (4 at 1.97 and 2 at 2.42 Å) [CuO₆ octahedron, uneven bonds, angles 83 to 97°]", "B1": "4 O at 1.47 Å", "B2": "3 O (1 at 1.34 and 2 at 1.39 Å)", "O1": "2 B at 1.39 Å (127° apart) and 1 Cu at 2.42 Å", "O2": "1 B at 1.34 Å, 1 Cu at 1.97 Å (B–O–Cu 129°) and 1 Tb at 2.27 Å", "O3": "2 B at 1.39 and 1.47 Å (132° apart) and 1 Tb at 2.48 Å"}, "shortest_distances_of_other_pairs_Å": {"Tb–Cu": 3.18}, "lowest_mixture_of_other_formulas": [{"formula": "TbB3O6", "space_group": "Pnma", "share_of_atoms": 0.588, "formation_energy_eV_per_atom": -3.003, "structure_is_from": "the Materials Project"}, {"formula": "CuB2O4", "space_group": "I-42d", "share_of_atoms": 0.412, "formation_energy_eV_per_atom": -2.092, "structure_is_from": "the Materials Project"}], "energy_above_that_mixture_meV_per_atom": 29}, "measured": ["Measured at an unlisted temperature, in space group Iba2: a = 6.294 Å, b = 8.406 Å and c = 12.733 Å (Schaefer and Bluhm, Zeitschrift für anorganische und allgemeine Chemie, 1995; COD 1511541). The relaxed volume is the same. The relaxed crystal is more symmetric than the measured one: its cell's shape differs by strains of up to 0.7%, and its atoms are displaced by up to 0.10 Å.", "Measured on TbCuB5O10 (Iba2): volume 9.91 Å³/atom (diffraction)."], "notes_on_the_results": {"notes": ["Another state ties with parallel spins, which are shown by convention.", "The crystal's relaxation began in space group Iba2 with 34 atoms in the primitive cell, and ended within 0.03 Å of the higher symmetry of space group Ibam.", "Through its 8 O, Tb shares edges with 2 Cu and 2 B, and corners with 8 B. Through its 6 O, Cu shares edges with 2 Tb, and corners with 8 B. Through its 4 O, B1 shares edges with 2 Tb, and corners with 4 B (B–O–B 132°). Through its 3 O, B2 shares corners with 2 Tb, 2 Cu and 2 B (B–O–B 127 to 132°).", "The formation energy is relative to hcp Tb (taken without spin, though weak 5d moments would lower that metal by about 20 meV per atom in r²SCAN with 4f frozen), fcc Cu, α-rhombohedral B and O₂ molecules.", "The relaxed crystal is itself among the listed phases, one from the Materials Project, and the Materials Project or the COD lists a sample in its space group.", "The magnetic order is undecided, since the lowest states are too close to rank with confidence.", "The band gap is indirect, from Γ to a point near k = (0, 0.54, 0). Both edges of the gap belong to the minority spin. The least direct gap within one spin lies at Γ. Here k is in the reciprocal axes of the conventional cell.", "Without a U, the gap in r²SCAN of a compound with moments on an open d shell can be several times too narrow."]}, "run_times": {"relaxation_and_ground_state": ["The learned potential PET-OMat, first guess at the structure, which DFT may not use (34 atoms): 13 s on 4 vCPUs (AMD EPYC).", "Our DFT code, r²SCAN single point, 3 runs (34 atoms, 32 k-points): from 16 s (light settings) to 39 s (spin-polarised) on 4 vCPUs (AMD EPYC), summing to 82 s.", "Our DFT code, r²SCAN single point, 11 runs (spin-polarised): from 11 s (34 atoms, 36 k-points, light settings) to 45 s (68 atoms, 63 k-points) on 16 vCPUs (AMD EPYC), summing to 5.0 min.", "Our DFT code, r²SCAN relaxation, 4 runs (spin-polarised): from 42 s (34 atoms, 135 k-points, 2 steps) to 72 s (68 atoms, 18 k-points, 8 steps) on 16 vCPUs (AMD EPYC), summing to 3.5 min.", "Our DFT code, r²SCAN single point with band energies, 2 runs (34 atoms, 135 k-points, spin-polarised): 38 s (bands at 18 k-points) and 49 s (bands at 48 k-points) on 16 vCPUs (AMD EPYC).", "Together these used 2.8 vCPU-hours."]}}